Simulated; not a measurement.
{"formula": "CaAu2SnGe", "space_group": "P4/nmm", "property": "electric field gradients and quadrupole couplings", "method": {"name": "r²SCAN", "program": "dft", "known_error": "These runs use's own PAW data, which differ from the ground state's."}, "notes": ["The gradients are for atoms at rest. Vzz is the tensor's principal value of largest size. A coupling is the size of eQVzz/h, for the isotope's tabulated quadrupole moment Q (Stone, IAEA, INDC(NDS)-0833, 2021). A site's number counts its element's sites in the structure's order.", "Spin–orbit coupling is left out, which can move the gradients at and beside Au and Sn. In our tests it moved some heavy elements' by next to nothing, and Bi's in Bi₂Se₃ by over half."], "caution": "Some of these results are doubtful; see the notes after them.", "values": {"sites": {"Ca": {"Vzz_1e21_V_per_m2": 0.71, "asymmetry": 0.0, "isotope": "43Ca", "quadrupole_coupling_size_MHz": 0.696, "highest_NQR_line_MHz": 0.149}, "Au1": {"Vzz_1e21_V_per_m2": -4.98, "asymmetry": 0.0, "Vzz_axis": "along c", "isotope": "197Au", "quadrupole_coupling_size_MHz": 65.9, "highest_NQR_line_MHz": 33.0}, "Au2": {"Vzz_1e21_V_per_m2": -12.7, "asymmetry": 0.0, "Vzz_axis": "along c (towards a neighbouring Ge)", "isotope": "197Au", "quadrupole_coupling_size_MHz": 168, "highest_NQR_line_MHz": 83.9}, "Sn": {"Vzz_1e21_V_per_m2": -8.26, "asymmetry": 0.0}, "Ge": {"Vzz_1e21_V_per_m2": -1.31, "asymmetry": 0.0, "isotope": "73Ge", "quadrupole_coupling_size_MHz": 6.22, "highest_NQR_line_MHz": 1.04}}}, "structure": {"origin_choice": 2, "cell": {"a": 4.445, "c": 11.243}, "sites": [["Ca", "2c", 0.25, 0.25, 0.2219], ["Au", "2a", 0.75, 0.25, 0], ["Au", "2c", 0.25, 0.25, 0.6563], ["Sn", "2b", 0.75, 0.25, 0.5], ["Ge", "2c", 0.25, 0.25, 0.8754]], "relaxed_in": "r²SCAN", "starting_structure": "a calculated one from the Open Quantum Materials Database"}, "ground_state": {"method": "r²SCAN", "program": "dft", "energy_above_hull_meV_per_atom": 39, "magnetic_order": "none"}, "notes_on_the_results": {"notes": ["At Au1, a coarser mesh of k-points changes the gradient by 5%.", "By Löwdin's projections in the DFT code, Au1's d orbitals hold 9.62 electrons, and dxy + dx²−y² − (dxz + dyz)/2 − dz² is +0.02, with z along the axis of Vzz; Au2's d orbitals hold 9.62 electrons, and dxy + dx²−y² − (dxz + dyz)/2 − dz² is +0.04, with z along the axis of Vzz. These counts move charge from anions to cations, so they compare only between sites with like neighbours, and to about 0.03 electron. A positive imbalance makes Vzz more positive, but uneven p orbitals, which aren't counted, often outweigh it.", "The gradient at Au1 and Au2 is less sure than the known error says. Those of linear gold(I) were 11 to 38% too small, and those of square-planar gold(III) up to 1.9 mm/s off, most of all where the measured one is near zero.", "At Ca, Sn and Ge, a coarser mesh of k-points may change the gradient by up to a quarter, or by 0.04 × 10²¹ V/m² where it is small."]}, "run_times": {"this_property": ["r²SCAN single point with electric field gradients (10 atoms, 1,690 k-points): 2.0 min on 4 vCPUs (Intel Xeon).", "r²SCAN single point with electric field gradients on a coarser k-mesh as a check (10 atoms, 784 k-points): 49 s on 4 vCPUs (Intel Xeon).", "r²SCAN single point (10 atoms, 384 k-points): 35 s on 4 vCPUs (AMD EPYC).", "Together these used 14 vCPU-minutes."]}}